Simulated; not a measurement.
{"formula": "PdAuGa4", "space_group": "P4/mmm", "property": "relaxed structure and formation energy", "method": {"name": "r²SCAN", "program": "our DFT code", "known_error": "On alloys and other crystals with few anions or none in our tests, it missed measured formation enthalpies by 0.05 eV per atom and volumes by 1.5% on average. Its competing phases and elements may have used any of our builds. Put on one zero, their energies agreed within 0.13 meV per atom in nine of ten, but about one magnetic run in fifty ended in another state."}, "notes": ["A learned potential took the relaxation's first steps, and DFT finished it. No distortion of lower symmetry was looked for, except any that an order of spins or orbitals brings, so the crystal may be unstable against one.", "The values with spin–orbit coupling rest on a further run, with no atom moved. All the others leave it out. In our tests on six compounds, our DFT code and VASP differed by 0.01 eV per atom on average in the coupling's effect on the formation energy.", "The hull is built from a list of measured and predicted phases of these elements, in the same method. Most of those were relaxed by a learned potential and then loosely by DFT, which in a few left the potential's cell as it was.", "In our tests the cohesive energies of 22 transition metals missed by 0.4 eV per atom on average, and a compound carries its elements' errors in proportion.", "The states at the Fermi level are averaged over about 0.1 eV.", "The formation energy is relative to fcc Pd (ferromagnetic in r²SCAN, unlike the real metal; the moments lower that metal by about 10 meV per Pd atom), fcc Au and α-Ga."], "values": {"formation_energy_eV_per_atom": -0.339, "energy_above_hull_meV_per_atom": 3, "cohesive_energy_eV_per_atom": 3.49, "band_gap_eV": 0.0, "states_at_fermi_level_per_eV_per_atom": 0.35, "unenhanced_sommerfeld_coefficient_mJ_per_K2_per_mol_of_atoms": 0.82, "density_g_per_cm3": 8.93, "volume_Å3_per_atom": 18.04, "magnetic_order": "none", "formation_energy_with_spin_orbit_eV_per_atom": -0.351, "band_gap_with_spin_orbit_eV": 0.0, "states_at_fermi_level_with_spin_orbit_per_eV_per_atom": 0.35, "dimensions_of_bonding": 3, "is_polar": false, "nearest_neighbours_Å": {"Pd–Ga": 2.56, "Au–Ga": 2.64}, "neighbours": {"Pd": "8 Ga at 2.56 Å [cube]", "Au": "8 Ga at 2.64 Å [cube]", "Ga": "2 Pd at 2.56 Å, 2 Au at 2.64 Å and 6 Ga (1 at 2.89, 4 at 2.99 and 1 at 3.17 Å)"}, "lowest_mixture_of_other_formulas": [{"formula": "PdAu2Ga6", "space_group": "Immm", "share_of_atoms": 0.75, "formation_energy_eV_per_atom": -0.303, "structure_is_by_analogy": true}, {"formula": "Pd3Ga7", "space_group": "Im-3m", "share_of_atoms": 0.167, "formation_energy_eV_per_atom": -0.418, "structure_is_from": "the Materials Project"}, {"formula": "Pd2Ga3", "space_group": "P-3m1", "share_of_atoms": 0.083, "formation_energy_eV_per_atom": -0.538, "structure_is_by_analogy": true}], "energy_above_that_mixture_meV_per_atom": 3}, "structure": {"cell": {"a": 4.228, "c": 6.055}, "sites": [["Pd", "1a", 0, 0, 0], ["Au", "1d", 0.5, 0.5, 0.5], ["Ga", "4i", 0, 0.5, 0.2383]], "relaxed_in": "r²SCAN", "before_relaxation": {"source": "a calculated one from the Alexandria database", "space_group": "P4/mmm", "cell": {"a": 4.314, "c": 6.114}, "sites": [["Pd", "1a", 0, 0, 0], ["Au", "1d", 0.5, 0.5, 0.5], ["Ga", "4i", 0, 0.5, 0.2389]]}}, "notes_on_the_results": {"notes": ["Another structure of this formula, one from Alexandria in space group I4_1/amd, lies 1 meV per atom above the crystal, which counts as a tie, and has nearly the same volume.", "No lower state came from starting with parallel spins."]}, "run_times": {"relaxation_and_ground_state": ["The learned potential PET-MAD, first guess at the structure, which DFT may not use (6 atoms): 12 s on 4 vCPUs (AMD EPYC).", "Our DFT code, r²SCAN single point, 5 runs (6 atoms): from 6 s (294 k-points, light settings) to 9 s (294 k-points, spin-polarised, light settings) on 4 vCPUs (AMD EPYC), summing to 41 s.", "Our DFT code, r²SCAN relaxation (6 atoms, 384 k-points, 5 steps): 13 s on 4 vCPUs (AMD EPYC).", "Our DFT code, r²SCAN relaxation (6 atoms, 810 k-points, 8 steps): 10 s on 16 vCPUs (AMD EPYC).", "Our DFT code, r²SCAN single point with band energies (6 atoms, 392 k-points, bands at 207 k-points): 14 s on 4 vCPUs (AMD EPYC).", "Our DFT code, r²SCAN single point with density of states (6 atoms, 245 k-points, 1,960-point k-mesh for the density of states): 10 s on 4 vCPUs (AMD EPYC).", "Our DFT code, r²SCAN+SOC single point with density of states (6 atoms, 245 k-points, 1,960-point k-mesh for the density of states): 12 s on 16 vCPUs (AMD EPYC).", "Together these used 12 vCPU-minutes."]}}